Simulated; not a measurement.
{"series": "A metal's adatom takes a ligand from the terrace and desorbs (the metal and its face: W on W(110); the element that it takes: F; the atoms of that element that it already has: 1; its other ligands, which are O atoms: 0)", "what_changes": "the atoms of that element on the cell's terrace", "about": "These values are gathered from the members' own records, and the series may have further members that aren't given here. A pair of members is compared in the methods that have both. The methods disagree on it if two put it in opposite orders, each by more than any stated margin, and it's otherwise too close to tell if one is within that margin. Signs are counted likewise. A percentage is null where the mean size is within the margin. Agreement between methods doesn't show that they're right.", "quantities": [{"quantity": "the barrier to the ligand's uptake, from the lowest earlier minimum, in eV"}, {"quantity": "the reaction energy of the ligand's uptake, to the lowest adsorbed product found, in eV", "methods_and_checks": ["Plane-wave PAW DFT on slabs in the DFT code, with no zero-point terms. A learned potential proposed the structures, r²SCAN+rVV10 converged them, and any other method is a single point on those. This sort of step hasn't been checked against measurements. In a related check of 14 measured bonds of H, O, Cl and I atoms to metals, r²SCAN+rVV10 overbound by a mean 12% (28% in the four with a halogen), where RPBE erred by 5%. RPBE has no dispersion term, so can put a state that dispersion binds, as it does a large adsorbed molecule, far too high. The methods' agreement is therefore also counted without it."], "agreement": {"margin": 0.03, "all methods but RPBE": {"on_each_pair's_order": {"agree": 0, "disagree": 0, "too_close_to_tell": 1}}, "all methods": {"on_each_pair's_order": {"agree": 0, "disagree": 0, "too_close_to_tell": 1}}, "rev-vdW-DF2 against r²SCAN+rVV10": {"on_each_pair's_order": {"agree": 0, "disagree": 0, "too_close_to_tell": 1}, "mean_difference": 0.02, "mean_absolute_difference_as_percent_of_the_mean_size": 8.9}, "RPBE against r²SCAN+rVV10": {"on_each_pair's_order": {"agree": 0, "disagree": 0, "too_close_to_tell": 1}, "mean_difference": 0.15, "mean_absolute_difference_as_percent_of_the_mean_size": 66.7}}}, {"quantity": "the desorption energy of the lowest adsorbed product found, in eV", "methods_and_checks": ["Plane-wave PAW DFT on slabs in the DFT code, with no zero-point terms. A learned potential proposed the structures, r²SCAN+rVV10 converged them, and any other method is a single point on those. This sort of step hasn't been checked against measurements. In a related check of 14 measured bonds of H, O, Cl and I atoms to metals, r²SCAN+rVV10 overbound by a mean 12% (28% in the four with a halogen), where RPBE erred by 5%. RPBE has no dispersion term, so can put a state that dispersion binds, as it does a large adsorbed molecule, far too high. The methods' agreement is therefore also counted without it."], "agreement": {"margin": 0.03, "all methods but RPBE": {"on_each_pair's_order": {"agree": 1, "disagree": 0}}, "all methods": {"on_each_pair's_order": {"agree": 1, "disagree": 0}}, "rev-vdW-DF2 against r²SCAN+rVV10": {"on_each_pair's_order": {"agree": 1, "disagree": 0}, "mean_difference": -0.315, "mean_absolute_difference_as_percent_of_the_mean_size": 4.8}, "RPBE against r²SCAN+rVV10": {"on_each_pair's_order": {"agree": 1, "disagree": 0}, "mean_difference": -1.3, "mean_absolute_difference_as_percent_of_the_mean_size": 19.6}}}, {"quantity": "the reaction energy, to the product in the gas, in eV", "methods_and_checks": ["Plane-wave PAW DFT on slabs in the DFT code, with no zero-point terms. A learned potential proposed the structures, r²SCAN+rVV10 converged them, and any other method is a single point on those. This sort of step hasn't been checked against measurements. In a related check of 14 measured bonds of H, O, Cl and I atoms to metals, r²SCAN+rVV10 overbound by a mean 12% (28% in the four with a halogen), where RPBE erred by 5%. RPBE has no dispersion term, so can put a state that dispersion binds, as it does a large adsorbed molecule, far too high. The methods' agreement is therefore also counted without it."], "agreement": {"margin": 0.03, "all methods but RPBE": {"on_each_pair's_order": {"agree": 1, "disagree": 0}}, "all methods": {"on_each_pair's_order": {"agree": 1, "disagree": 0}}, "rev-vdW-DF2 against r²SCAN+rVV10": {"on_each_pair's_order": {"agree": 1, "disagree": 0}, "mean_difference": -0.305, "mean_absolute_difference_as_percent_of_the_mean_size": 4.8}, "RPBE against r²SCAN+rVV10": {"on_each_pair's_order": {"agree": 1, "disagree": 0}, "mean_difference": -1.16, "mean_absolute_difference_as_percent_of_the_mean_size": 18.0}}}]}